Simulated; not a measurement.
{"formula": "SrTiSi3O9", "space_group": "P-6c2", "property": "lattice thermal conductivity", "of": {"temperature_K": 600}, "method": {"name": "the phonons' Boltzmann equation with three-phonon, four-phonon and isotope scattering, and wave-like tunnelling between branches, on forces from r²SCAN", "program": "The DFT code, phono3py 4.13 and FourPhonon 1.3, with our own scripts for the force constants", "known_error": "In our test of r²SCAN near 300 K on 7 crystals with such strongly damped phonons, it was typically a factor of 1.4 from the measured value, and mostly too low."}, "notes": ["The crystal is taken as perfectly ordered, and any mixing of its elements on one kind of site, as in a solid solution, would usually lower the conductivity, and greatly if their masses differ widely.", "The conductivity is a mean over directions, for the perfect lattice as it is at 0 K, whether or not that survives to this temperature.", "The force constants were fitted to the forces in 50 randomly displaced supercells, with Born charges found by perturbation theory with r²SCAN.", "The strongest bonds set the cubic forces' share, which says little of a loosely held atom.", "The carriers' medians are weighted by the heat that each mode carries, and that of the free path needn't be the product of the other two. These medians follow whichever modes still carry the heat, so more scattering can raise them.", "Branches are counted from the lowest at each wavevector.", "The phonons' mesh has 245 wavevectors, and a listed mode's share of the heat is that of all its equivalent wavevectors together. The modes nearest Γ also stand for the longer waves that the mesh misses, so their shares, and those of the lowest frequencies, depend on the mesh. The four-phonon rates are sampled at random, so the lifetime and share of a mode that is scattered mostly that way can be far off.", "Tunnelling between branches is in the conductivity, and is left out of the shares of the heat and of the medians.", "An element's sites are numbered in the order in which the structure lists them.", "Wavevectors q are in the reciprocal axes of the conventional cell.", "The remaining notes are on the crystal's structure and ground state.", "In a wide-gap oxide of Ti, V, Nb, Ta, Mo or W, the gap in r²SCAN is typically 0 to 15% below the measured edge of absorption, by our tests."], "caution": "Some of these results are doubtful; see the notes after them.", "values": {"conductivity_W_per_m_K": 2.0, "conductivity_by_axis_W_per_m_K": {"a": 1.7, "b": 1.7, "c": 2.5}, "isotopically_pure_conductivity_W_per_m_K": 2.0, "conductivity_in_100_nm_grains_W_per_m_K": 1.9, "conductivity_by_axis_within_one_100_nm_grain_W_per_m_K": {"a": 1.6, "b": 1.6, "c": 2.4}, "frequency_below_which_heat_is_carried_in_100_nm_grains_cm-1": {"50%": 120, "90%": 438}, "percent_of_heat_by_the_lowest_three_branches_in_100_nm_grains": 41, "lattice_thermal_diffusivity_mm2_per_s": 0.71, "isochoric_heat_capacity_MJ_per_m3_K": 2.79, "heat_carriers": {"median_free_path_nm": 2.4, "median_speed_km_per_s": 2.9, "median_lifetime_ps": 1.1, "percent_of_heat_capacity_that_carries_half_the_heat": 1.9}, "frequency_below_which_heat_is_carried_cm-1": {"50%": 96, "90%": 429}, "percent_of_heat_by_frequency_cm-1": {"0 to 100": 51, "100 to 200": 16, "200 to 300": 9, "300 to 400": 12, "400 to 500": 6, "500 to 600": 3, "over 600": 3}, "percent_of_heat_by_branch": {"1": 13, "2": 22, "3": 11, "4": 1, "5": 1, "6": 1, "7 to 84": 50}, "modes_that_carry_the_most_heat": [{"branch": 2, "at": "q = (1/7, 0, 1/5)", "equivalent_wavevectors": 12, "frequency_cm-1": 45, "speed_km_per_s": 3.7, "lifetime_ps": 9.1, "percent_of_heat": 9.6}, {"branch": 3, "at": "q = (1/7, 0, 0)", "equivalent_wavevectors": 6, "frequency_cm-1": 62, "speed_km_per_s": 6.9, "lifetime_ps": 3.0, "percent_of_heat": 6.8}, {"branch": 2, "at": "q = (1/7, 0, 0)", "equivalent_wavevectors": 6, "frequency_cm-1": 35, "speed_km_per_s": 3.8, "lifetime_ps": 7.0, "percent_of_heat": 4.7}, {"branch": 1, "at": "q = (1/7, 0, 0)", "equivalent_wavevectors": 6, "frequency_cm-1": 34, "speed_km_per_s": 3.7, "lifetime_ps": 6.5, "percent_of_heat": 4.2}, {"branch": 3, "at": "q = (0, 0, 1/5)", "equivalent_wavevectors": 2, "frequency_cm-1": 55, "speed_km_per_s": 7.1, "lifetime_ps": 4.1, "percent_of_heat": 2.7}, {"branch": 2, "at": "q = (0, 0, 1/5)", "equivalent_wavevectors": 2, "frequency_cm-1": 29, "speed_km_per_s": 4.2, "lifetime_ps": 9.0, "percent_of_heat": 2.1}, {"branch": 1, "at": "q = (0, 0, 1/5)", "equivalent_wavevectors": 2, "frequency_cm-1": 29, "speed_km_per_s": 4.2, "lifetime_ps": 9.0, "percent_of_heat": 2.1}, {"branch": 1, "at": "q = (1/7, 0, 1/5)", "equivalent_wavevectors": 12, "frequency_cm-1": 43, "speed_km_per_s": 3.4, "lifetime_ps": 2.2, "percent_of_heat": 2.0}], "heat_capacity_weighted_anharmonic_linewidth_percent_of_frequency": 4.5, "cubic_forces_at_classical_thermal_displacements_percent_of_harmonic": 19, "four_phonon_percent_of_heat_carrying_phonons_scattering": 15, "tunnelling_percent_of_conductivity": 42}, "structure": {"cell": {"a": 6.515, "c": 9.82}, "sites": [["Sr", "2a", 0, 0, 0], ["Ti", "2c", "1/3", "2/3", 0], ["Si", "6k", 0.4383, 0.0429, 0.25], ["O", "6k", 0.4104, 0.2791, 0.25], ["O", "12l", 0.0978, 0.4086, 0.1124]], "relaxed_in": "r²SCAN", "starting_structure": "a guess, made by putting other elements into a known structure and scaling its cell"}, "ground_state": {"method": "r²SCAN", "program": "dft", "energy_above_hull_meV_per_atom": 8, "magnetic_order": "none"}, "notes_on_the_results": {"notes": ["The conductivity would be 12% higher without four-phonon scattering, and unchanged in the relaxation-time approximation.", "Our own correction for the longest sound waves, which phono3py's mesh samples poorly, gives 8% of the conductivity.", "The grains' walls are taken to scatter every phonon. The conductivity in grains includes 0.84 W/(m K) of tunnelling, which was calculated again with the walls' scattering added to the modes' widths. The values by axis within one grain include tunnelling.", "Tunnelling isn't calculated again for the mean values without four-phonon scattering and with one isotope of each element, but is held at 0.84 W/(m K).", "By the fitted force constants, the lowest optical mode at Γ is 84 cm⁻¹, moving the atoms mostly along c, with 74% of its kinetic energy on Sr and 13% on O; and the lowest mode of the waves that double the cell, at M, is 43 cm⁻¹, moving the atoms mostly along c, with 71% of its kinetic energy on Sr and 25% on O (18% on O2). A mode can be low because its atoms are heavy, so these shares needn't show which atom is held most loosely.", "At 600 K its phonons are strongly damped. Heat then also shifts their frequencies, which is left out, and can change the value by a third or more.", "A separate calculation of its harmonic spectrum, by frozen waves, found no imaginary mode at its own wavevectors."]}, "run_times": {"this_property": ["Drawing of randomly displaced supercells: 2 s on 4 vCPUs (Intel Xeon).", "r²SCAN single point, 50 runs: from 8 s (84 atoms, 4 k-points) to 33 s (140 atoms, 6 k-points) on 16 vCPUs (AMD EPYC), summing to 14 min.", "r²SCAN single point, 4 runs: from 13 s (112 atoms, 1 k-point) to 18 s (84 atoms, 2 k-points) on 4 vCPUs (AMD EPYC), summing to 65 s.", "r²SCAN DFPT permittivity and Born charges with their ground state (28 atoms, 48 k-points, further k-points of its own for the field's response): 21 s on 16 vCPUs (AMD EPYC).", "phono3py and FourPhonon, phonon Boltzmann transport with three-phonon scattering and randomly sampled four-phonon processes, after a fit of force constants to given forces (28 atoms, 245 three-phonon q-points): 3.4 min on 16 vCPUs (AMD EPYC).", "Together these used 4.7 vCPU-hours."]}}